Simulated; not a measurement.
{"material": "amorphous SiO₂/largely crystalline HfO₂ with an oxide layer of 75% Nb and 25% Y", "family": "dipole layers between amorphous silica and largely crystalline hafnia", "design": {"dopant": "Y", "codopant": "Nb", "share": 75}, "added_cations_1e14_per_cm2": {"Nb": 5.44, "Y": 1.81}, "method": "Learned potentials made this structure. NEP89 quenched the two films, and PET-MAD relaxed them, and then, with every mass set to 25 u, melted the middle of the stack at 5000 K, held it at 3200 K for 4.5 ps, cooled it to 1400 K in 9 ps and then to 100 K, and relaxed it. r²SCAN at 500 eV (PAW, Γ point, dipole correction) then relaxed it for up to 12 steps, towards 0.12 eV/Å. Atoms tagged 0 stayed where the potentials put them, and those tagged 2 moved as one body. The undoped stacks' and crystalline oxides' values were calculated beforehand in the DFT code, with the same PAW files. A threshold shift is the vacuum step of a blank, which is the same stack with a layer of HfO₂, less this stack's.", "check_against_measurements": "This method missed its check: for six elements, differences between mean shifts were 0.32 V off, where 0.25 was allowed and predicting no change gives 0.44. That supports a large change's direction, and not its size. The other quantities are unchecked. No measured shift was compared for Nb. Measured with Y alone, in other stacks: −0.14 V for 0.1 nm of its oxide, and −0.22 V for 0.7 nm (Zheng et al., IEEE Transactions on Electron Devices, 2022).", "limits": "There is no silicon channel, gate metal or fixed charge, and the layer was put at the interface by hand. The potentials have no explicit long-range electrostatics. PET-MAD's energies favour large dipoles more than r²SCAN's do, so it probably exaggerates differences between layers. The slab's free faces can set its gap. The melt's height is fixed by an assumed volume for each oxide, which the added thickness mostly repeats.", "note": "This is one small glass. Its step scatters from glass to glass by 0.6 to 1.2 V, depending on the layer, so only the mean of many is a prediction. A state's shares are as the DFT code divides it among the atoms, and another division would give other shares.", "zero_of_the_shifts": "The blank only adds HfO₂ to HfO₂, which should shift nothing, yet its vacuum step lies 0.26 ± 0.05 V from that of the stack with no layer, for an unknown cause. So the zero of these shifts is unsure by about that much, and those from the blank were mostly more negative than the measured ones. This layer's mean shift is negative from the blank and positive from the stack with no layer, so the calculation doesn't show which way it moves a threshold.", "threshold_shift_of_all_cells_V": {"mean": -0.268, "standard_error": 0.062, "cells": 126, "mean_from_the_stack_with_no_layer": 0.007}, "r2SCAN": {"vacuum_step_hafnia_less_silica_eV": -1.488, "slab_gap_eV": 3.383, "highest_filled_state_shares": {"O": 0.93, "Si": 0.0, "Hf": 0.06, "Nb": 0.0, "Y": 0.0}, "lowest_empty_state_shares": {"O": 0.32, "Si": 0.0, "Hf": 0.06, "Nb": 0.61, "Y": 0.01}, "threshold_shift_V": 0.198, "largest_force_left_eV_per_angstrom": 2.856, "dopants": {"Nb": {"effective_coordination_number": 4.94, "oxygen_bond_angstrom": 1.943, "share_of_its_oxygens_on_Si": 0.21, "share_of_its_oxygens_on_Hf": 0.59}, "Y": {"effective_coordination_number": 5.38, "oxygen_bond_angstrom": 2.278, "share_of_its_oxygens_on_Si": 0.4, "share_of_its_oxygens_on_Hf": 0.2}}, "Si_O_Si_bridges": 44, "oxygens_on_one_Si": 8, "O_O_bonds": 0}, "structure_from_the_learned_potentials": {"cell_angstrom": [10.5, 10.5, 30.0], "elements": "O Si O Si O O O Si Si Si Si O O O O O O O Si O O O O O O O O Si Si O O O Si Si Si Si O O O O O Si O Si Si O O Si O O O Si Si Si O O Si O O O O O O O O O O Si Si O O Si O O O Hf Hf O O O O Hf Hf O O Hf O O O Hf Hf O Hf O O O O O O Hf Hf Hf O Hf Hf O O O O O O O O O Hf Hf Hf O O O O Hf Hf O O O Hf O O Hf O Hf Hf O Hf O O O O Hf O O O O O O Nb O Nb Nb O O O O O O O O O Nb O Y O O O Nb O Y Nb O", "tags": "00011100100010000111001100100010110000110000111000011111110011111011111012211122112222122111112111222211121111111112222122222211112121212212222211111111111111111111111111", "positions_angstrom": [[5.39, 8.342, 5.993], [2.246, 3.444, 6.077], [2.34, 6.485, 8.061], [3.568, 8.834, 11.04], [9.056, 5.442, 10.799], [4.899, 10.382, 13.308], [1.194, 2.421, 5.359], [0.856, 8.887, 6.576], [8.967, 4.196, 9.722], [4.861, 2.137, 6.692], [2.404, 6.354, 6.432], [0.125, 1.775, 7.684], [9.358, 9.726, 10.645], [1.341, 10.381, 6.138], [5.27, 7.155, 8.309], [6.27, 3.005, 6.704], [5.158, 4.375, 8.552], [3.547, 3.443, 10.555], [1.796, 0.786, 11.168], [2.648, 9.541, 14.869], [3.773, 2.955, 5.784], [7.704, 4.504, 8.587], [6.312, 1.459, 14.771], [4.806, 8.11, 14.8], [3.962, 6.274, 6.063], [1.108, 8.76, 8.173], [2.596, 7.854, 10.233], [6.443, 4.4, 7.556], [5.823, 9.786, 6.607], [7.312, 9.922, 6.018], [7.18, 0.452, 10.102], [1.628, 7.661, 5.837], [4.063, 7.155, 15.903], [7.211, 1.884, 10.818], [0.986, 2.712, 8.664], [5.941, 8.342, 9.164], [6.418, 5.698, 6.564], [5.719, 9.681, 8.236], [3.1, 10.366, 10.792], [8.519, 7.316, 17.377], [4.353, 1.982, 8.243], [0.433, 1.247, 6.181], [5.031, 0.62, 6.133], [8.786, 10.09, 6.571], [9.84, 9.548, 12.162], [5.087, 8.558, 10.539], [3.346, 8.434, 12.627], [1.553, 7.498, 9.075], [9.752, 8.802, 6.308], [9.444, 0.815, 5.719], [1.853, 4.984, 5.742], [3.34, 3.058, 12.15], [10.275, 6.471, 11.273], [3.954, 9.226, 13.97], [0.787, 10.311, 12.013], [2.216, 1.914, 12.236], [5.671, 1.317, 13.283], [5.926, 2.66, 10.3], [0.121, 3.906, 9.312], [8.699, 10.322, 8.186], [7.508, 8.324, 9.51], [5.276, 6.324, 16.598], [3.094, 7.838, 16.999], [0.232, 6.966, 9.796], [1.393, 1.622, 9.829], [2.088, 3.343, 7.676], [0.867, 5.828, 12.22], [8.188, 9.818, 9.596], [4.668, 3.097, 9.416], [8.502, 2.819, 10.496], [7.022, 1.5, 12.391], [5.295, 6.881, 6.707], [8.958, 7.491, 20.541], [7.886, 0.51, 24.636], [7.558, 9.26, 22.823], [4.921, 5.788, 20.499], [4.74, 9.373, 20.523], [1.051, 7.556, 20.926], [10.326, 0.515, 24.586], [5.029, 9.266, 22.627], [8.889, 0.451, 20.67], [5.342, 1.603, 16.774], [1.195, 4.01, 23.112], [2.635, 4.009, 24.638], [5.076, 7.515, 24.585], [9.031, 5.76, 24.212], [8.995, 4.002, 20.914], [7.886, 4.01, 24.641], [2.308, 2.26, 22.824], [10.107, 2.165, 20.516], [7.448, 7.605, 19.223], [0.816, 5.011, 14.93], [4.748, 2.078, 20.588], [3.655, 0.535, 20.765], [2.636, 0.509, 24.638], [8.792, 9.411, 18.764], [3.141, 6.145, 15.026], [6.205, 9.212, 19.052], [7.558, 2.261, 22.825], [3.78, 5.759, 24.213], [3.781, 9.258, 24.212], [6.445, 4.012, 23.113], [3.464, 5.959, 19.009], [7.582, 4.02, 19.427], [7.443, 0.498, 19.112], [2.308, 9.26, 22.824], [1.022, 4.154, 20.932], [1.084, 2.451, 19.019], [6.184, 3.989, 20.943], [6.386, 5.843, 19.102], [2.351, 4.018, 17.118], [0.937, 0.217, 16.971], [6.673, 3.657, 17.53], [5.669, 1.707, 18.817], [2.926, 9.961, 16.956], [1.194, 0.51, 23.113], [9.032, 2.261, 24.214], [10.326, 4.015, 24.582], [10.28, 2.267, 22.628], [3.653, 7.571, 20.796], [7.886, 7.51, 24.638], [1.196, 7.51, 23.11], [9.031, 9.26, 24.212], [2.635, 7.509, 24.636], [10.28, 9.269, 22.626], [10.279, 5.769, 22.627], [10.164, 9.355, 20.477], [0.697, 8.631, 18.67], [6.241, 0.513, 20.963], [10.101, 5.719, 20.489], [2.308, 5.759, 22.824], [2.154, 4.245, 19.149], [6.445, 7.51, 23.112], [0.835, 0.464, 20.969], [6.445, 0.509, 23.112], [3.76, 3.836, 20.269], [7.558, 5.759, 22.826], [10.327, 7.515, 24.583], [9.129, 9.732, 15.949], [3.781, 2.259, 24.214], [5.03, 2.266, 22.63], [5.076, 4.014, 24.585], [5.076, 0.512, 24.584], [5.029, 5.769, 22.628], [3.233, 9.234, 18.983], [10.034, 7.882, 12.287], [9.891, 8.591, 17.142], [0.982, 5.929, 18.922], [2.348, 7.538, 19.339], [8.203, 0.626, 15.01], [8.962, 5.303, 18.773], [4.704, 2.468, 12.785], [0.216, 7.392, 15.942], [2.954, 4.206, 13.208], [7.311, 0.817, 16.971], [8.527, 2.272, 19.098], [9.234, 1.957, 14.914], [8.902, 10.1, 13.349], [1.867, 2.397, 15.17], [2.445, 4.154, 15.088], [10.261, 3.223, 16.902], [9.657, 5.304, 16.548], [4.781, 10.292, 16.405], [7.739, 5.044, 15.37], [4.77, 3.503, 15.605], [1.201, 2.102, 17.018], [6.174, 7.496, 20.981], [1.327, 7.009, 13.934], [6.13, 4.709, 16.158], [3.225, 1.492, 17.38]]}, "structure_after_r2SCAN": {"cell_angstrom": [10.5, 10.5, 30.0], "elements": "O Si O Si O O O Si Si Si Si O O O O O O O Si O O O O O O O O Si Si O O O Si Si Si Si O O O O O Si O Si Si O O Si O O O Si Si Si O O Si O O O O O O O O O O Si Si O O Si O O O Hf Hf O O O O Hf Hf O O Hf O O O Hf Hf O Hf O O O O O O Hf Hf Hf O Hf Hf O O O O O O O O O Hf Hf Hf O O O O Hf Hf O O O Hf O O Hf O Hf Hf O Hf O O O O Hf O O O O O O Nb O Nb Nb O O O O O O O O O Nb O Y O O O Nb O Y Nb O", "tags": "00011100100010000111001100100010110000110000111000011111110011111011111012211122112222122111112111222211121111111112222122222211112121212212222211111111111111111111111111", "positions_angstrom": [[5.39, 8.342, 5.993], [2.246, 3.444, 6.077], [2.34, 6.485, 8.061], [3.601, 8.874, 11.017], [9.054, 5.389, 10.792], [5.281, 10.388, 13.032], [1.194, 2.421, 5.359], [0.856, 8.887, 6.576], [8.988, 4.182, 9.681], [4.861, 2.137, 6.692], [2.404, 6.354, 6.432], [0.125, 1.775, 7.684], [9.602, 9.524, 10.449], [1.341, 10.381, 6.138], [5.27, 7.155, 8.309], [6.27, 3.005, 6.704], [5.158, 4.375, 8.552], [3.715, 3.363, 10.569], [1.891, 0.829, 11.166], [3.444, 9.756, 14.974], [3.773, 2.955, 5.784], [7.704, 4.504, 8.587], [6.713, 1.281, 14.724], [5.405, 8.164, 14.479], [3.962, 6.274, 6.063], [1.108, 8.76, 8.173], [2.544, 7.899, 10.292], [6.443, 4.4, 7.556], [5.823, 9.786, 6.607], [7.312, 9.922, 6.018], [7.349, 0.3, 10.289], [1.628, 7.661, 5.837], [4.967, 7.113, 15.65], [7.356, 1.831, 10.759], [0.986, 2.712, 8.664], [5.941, 8.342, 9.164], [6.418, 5.698, 6.564], [5.719, 9.681, 8.236], [3.192, 10.412, 10.758], [9.71, 7.236, 17.0], [4.353, 1.982, 8.243], [0.433, 1.247, 6.181], [5.031, 0.62, 6.133], [8.786, 10.09, 6.571], [10.023, 9.385, 11.996], [5.097, 8.534, 10.528], [3.525, 8.478, 12.632], [1.553, 7.498, 9.075], [9.752, 8.802, 6.308], [9.444, 0.815, 5.719], [1.853, 4.984, 5.742], [3.546, 3.03, 12.156], [10.34, 6.352, 11.221], [4.423, 9.265, 13.827], [0.893, 10.297, 11.948], [2.364, 1.934, 12.247], [5.986, 1.331, 13.271], [6.052, 2.514, 10.164], [0.121, 3.906, 9.312], [8.699, 10.322, 8.186], [7.515, 8.276, 9.479], [6.295, 6.572, 16.354], [3.939, 7.624, 16.819], [0.263, 6.839, 9.724], [1.436, 1.662, 9.845], [2.088, 3.343, 7.676], [0.958, 5.593, 12.048], [8.294, 9.713, 9.591], [4.766, 3.051, 9.393], [8.614, 2.738, 10.341], [7.254, 1.724, 12.362], [5.295, 6.881, 6.707], [10.239, 7.251, 20.253], [9.211, 0.171, 24.348], [8.883, 8.921, 22.534], [6.135, 5.452, 20.154], [5.978, 9.014, 20.266], [2.334, 7.251, 20.605], [11.652, 0.176, 24.297], [6.354, 8.928, 22.338], [10.094, 0.084, 20.421], [6.183, 1.249, 16.763], [2.52, 3.671, 22.823], [3.96, 3.67, 24.349], [6.401, 7.176, 24.296], [10.356, 5.421, 23.923], [10.268, 3.67, 20.544], [9.211, 3.671, 24.352], [3.633, 1.921, 22.535], [11.233, 1.791, 20.26], [8.767, 7.214, 18.851], [1.864, 4.884, 15.011], [5.884, 1.688, 20.395], [4.855, 0.137, 20.688], [3.961, 0.17, 24.349], [10.023, 9.156, 18.453], [4.135, 6.007, 14.807], [7.462, 8.798, 18.847], [8.883, 1.922, 22.536], [5.105, 5.42, 23.924], [5.106, 8.92, 23.923], [7.77, 3.673, 22.824], [4.601, 5.598, 18.688], [8.746, 3.68, 19.1], [8.58, 0.114, 18.883], [3.633, 8.921, 22.535], [2.301, 3.91, 20.715], [2.063, 2.248, 18.744], [7.464, 3.748, 20.629], [7.373, 5.486, 18.399], [3.259, 3.8, 16.946], [1.713, 0.082, 16.846], [7.374, 3.116, 17.61], [6.678, 1.045, 18.698], [3.76, 9.771, 17.007], [2.52, 0.171, 22.824], [10.357, 1.922, 23.925], [11.652, 3.676, 24.293], [11.606, 1.928, 22.339], [4.956, 7.18, 20.464], [9.211, 7.171, 24.348], [2.521, 7.171, 22.821], [10.356, 8.921, 23.924], [3.96, 7.17, 24.347], [11.605, 8.93, 22.337], [11.604, 5.43, 22.338], [11.434, 9.051, 20.141], [1.975, 8.456, 18.304], [7.484, 0.163, 20.745], [11.298, 5.44, 20.247], [3.633, 5.42, 22.534], [3.305, 3.911, 18.97], [7.77, 7.171, 22.823], [2.073, 0.162, 20.651], [7.77, 0.171, 22.822], [4.987, 3.477, 19.982], [8.883, 5.42, 22.537], [11.652, 7.176, 24.294], [10.141, 9.698, 15.476], [5.106, 1.92, 23.925], [6.355, 1.927, 22.34], [6.401, 3.675, 24.296], [6.402, 0.173, 24.295], [6.354, 5.43, 22.339], [4.42, 8.935, 18.873], [10.176, 7.748, 12.158], [11.025, 8.65, 16.671], [2.074, 5.593, 18.639], [3.547, 7.22, 18.995], [8.776, 0.449, 14.819], [9.914, 5.272, 18.628], [4.857, 2.435, 12.953], [1.277, 7.408, 15.525], [3.352, 4.377, 13.017], [8.227, 0.48, 16.739], [9.603, 1.906, 18.85], [9.653, 1.866, 14.57], [8.993, 9.951, 13.096], [2.862, 2.302, 14.979], [3.608, 4.046, 15.068], [11.108, 3.039, 16.664], [10.765, 5.297, 16.424], [5.683, 9.907, 16.608], [8.631, 4.894, 15.8], [5.636, 3.896, 15.618], [2.048, 1.967, 16.718], [7.527, 6.935, 20.631], [2.207, 6.424, 13.513], [7.041, 4.774, 16.613], [4.146, 1.314, 17.244]]}, "run_times": ["melt and quench of 2 cells with the learned potential PET-MAD, 64 runs (170 atoms): 3,307 to 7,091 s each on 4 vCPUs (AMD EPYC, Intel Xeon).", "r²SCAN relaxation, 127 runs (170 atoms): 112 to 1,051 s each on 16 vCPUs (AMD EPYC, Intel Xeon).", "HSE06 single point, 4 runs (170 atoms): 429 to 949 s each on 16 vCPUs (AMD EPYC, Intel Xeon)."]}